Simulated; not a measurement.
{"formula": "BaCa2Ti2O7", "space_group": "I4/mmm", "property": "phonon spectrum", "method": {"name": "harmonic phonons by finite displacements in r²SCAN", "program": "Our DFT code for the forces and phonopy 4.13 for the interpolation, with our own scripts for the force constants and sums", "known_error": "In our tests of r²SCAN, 11 of 136 crystals with a measured structure had an imaginary mode, and in 7 crystals whose lowest mode was at 20i to 73i cm⁻¹, VASP's lay within 9 cm⁻¹ of it."}, "notes": ["The force constants are from frozen waves at 4 distinct wavevectors, on a superlattice that is at least 7 Å across.", "The LO–TO splitting is from Born charges and ε∞ found by perturbation theory in our DFT code with r²SCAN.", "The optical frequencies at Γ are without the shift of the longitudinal modes.", "The zone's boundary is listed only where a wave doubles the cell.", "The dispersion's lines are in the reciprocal axes of the conventional cell, and run from Γ up to the wave that doubles the primitive cell. A point with * is interpolated, which is least sure for the lowest branches, and can make a real mode imaginary. At ζ = 0 the longitudinal modes have their shift for that direction. On a superlattice under 10 Å across, a low mode with * can be off by half or more, as one was in our test of HfVGe.", "A negative frequency is an imaginary one.", "Wavevectors q are in the reciprocal axes of the conventional cell.", "The remaining notes are on the crystal's structure and ground state.", "The gap in r²SCAN is typically 20 to 30% too narrow, by our tests."], "caution": "Some of these results are doubtful; see the notes after them.", "structure": {"cell": {"a": 3.914, "c": 19.777}, "sites": [["Ba", "2a", 0, 0, 0], ["Ca", "4e", 0, 0, 0.1855], ["Ti", "4e", 0, 0, 0.3945], ["O", "2b", 0, 0, 0.5], ["O", "4e", 0, 0, 0.2989], ["O", "8g", 0, 0.5, 0.1052]], "relaxed_in": "r²SCAN", "starting_structure": "a calculated one, made by putting other elements into a structure from the Materials Project or the Crystallography Open Database and relaxing it with the learned potential PET-OMat"}, "values": {"has_imaginary_modes": true, "most_imaginary_frequency_cm-1": -111, "most_imaginary_at": "q = (1/2, 1/2, 0)", "highest_frequency_cm-1": 810, "optical_frequencies_at_gamma_cm-1": [-28, -28, 51, 51, 125, 125, 157, 157, 164, 186, 186, 189, 189, 218, 230, 237, 237, 272, 272, 279, 295, 303, 319, 324, 324, 480, 502, 524, 524, 530, 530, 673, 703], "highest_longitudinal_frequency_at_gamma_cm-1": 773, "frequencies_at_zone_boundary_cm-1": {"q = (1/2, 1/2, 0)": [-111, -95, -39, 40, 100, 125, 127, 128, 129, 140, 163, 166, 217, 225, 238, 253, 271, 289, 338, 356, 388, 396, 424, 431, 457, 462, 471, 474, 474, 480, 503, 511, 550, 554, 807, 810], "q = (1/2, 0, 1/2)": [-46, 87, 101, 108, 112, 125, 130, 131, 156, 157, 162, 181, 183, 191, 224, 240, 276, 280, 294, 303, 331, 340, 340, 346, 396, 426, 434, 453, 482, 496, 497, 534, 583, 583, 759, 763], "q = (0, 0, 1)": [25, 25, 33, 33, 71, 71, 106, 117, 117, 141, 148, 148, 183, 183, 185, 188, 188, 242, 242, 265, 265, 282, 294, 302, 320, 328, 328, 472, 504, 523, 523, 531, 531, 576, 699, 775]}, "dispersion_cm-1": {"(ζ, 0, 0)": {"ζ = 0": [-28, 0, 0, 0, 51, 51, 108, 125, 157, 157, 158, 164, 186, 189, 189, 218, 230, 230, 237, 272, 272, 279, 295, 303, 319, 319, 324, 466, 480, 502, 524, 524, 530, 673, 703, 737], "ζ = 1/2*": [-46, 83, 106, 107, 115, 125, 127, 129, 156, 157, 161, 181, 183, 195, 217, 240, 270, 290, 301, 310, 314, 340, 341, 346, 401, 425, 434, 452, 482, 496, 497, 535, 579, 586, 759, 763], "ζ = 3/4*": [-68, 79, 84, 89, 90, 95, 135, 140, 145, 162, 173, 177, 187, 192, 199, 238, 256, 259, 274, 288, 289, 299, 313, 337, 341, 375, 406, 459, 479, 498, 507, 517, 543, 635, 708, 776], "ζ = 1": [25, 25, 33, 33, 71, 71, 106, 117, 117, 141, 148, 148, 183, 183, 185, 188, 188, 242, 242, 265, 265, 282, 294, 302, 320, 328, 328, 472, 504, 523, 523, 531, 531, 576, 699, 775]}, "(ζ, ζ, 0)": {"ζ = 0": [-28, 0, 0, 0, 51, 51, 108, 125, 157, 157, 158, 164, 186, 189, 189, 218, 230, 230, 237, 272, 272, 279, 295, 303, 319, 319, 324, 466, 480, 502, 524, 524, 530, 673, 703, 737], "ζ = 1/4*": [-32, 16, 70, 86, 108, 108, 126, 142, 155, 170, 179, 203, 219, 234, 241, 250, 269, 273, 291, 317, 325, 325, 329, 351, 367, 400, 426, 446, 471, 504, 514, 521, 543, 611, 755, 772], "ζ = 1/2": [-111, -95, -39, 40, 100, 125, 127, 128, 129, 140, 163, 166, 217, 225, 238, 253, 271, 289, 338, 356, 388, 396, 424, 431, 457, 462, 471, 474, 474, 480, 503, 511, 550, 554, 807, 810]}, "(0, 0, ζ)": {"ζ = 0": [-28, -28, 0, 0, 0, 51, 51, 125, 125, 157, 157, 166, 186, 186, 189, 189, 218, 237, 237, 272, 272, 278, 279, 303, 319, 324, 324, 477, 502, 524, 524, 530, 530, 575, 703, 773], "ζ = 1/2*": [-12, -12, 39, 39, 51, 51, 64, 123, 123, 153, 153, 159, 185, 185, 188, 188, 200, 239, 239, 268, 268, 281, 287, 303, 320, 326, 326, 475, 503, 523, 523, 531, 531, 576, 701, 774], "ζ = 1": [25, 25, 33, 33, 71, 71, 106, 117, 117, 141, 148, 148, 183, 183, 185, 188, 188, 242, 242, 265, 265, 282, 294, 302, 320, 328, 328, 472, 504, 523, 523, 531, 531, 576, 699, 775]}}, "density_of_states": {"bin_width_cm-1": 50, "percent_of_modes": [2, 7, 12, 11, 9, 12, 8, 6, 7, 6, 8, 3, 1, 1, 1, 4, 0], "percent_imaginary": 3.4}, "mean_frequency_cm-1": null, "zero_point_energy_meV_per_atom": null, "vibrational_entropy_J_per_K_mol_atoms": null, "isochoric_heat_capacity_J_per_K_mol_atoms": null}, "ground_state": {"method": "r²SCAN", "program": "our DFT code", "energy_above_hull_meV_per_atom": 26, "magnetic_order": "none"}, "notes_on_the_results": {"notes": ["There are imaginary modes at 3 of the 4 wavevectors that were calculated. The lowest calculated mode is 111i cm⁻¹ at q = (1/2, 1/2, 0). It has 73% of its kinetic energy on O and 27% on Ca, and moves the atoms mostly perpendicular to c. O moves furthest. So the crystal would distort at 0 K, unless zero-point motion prevents it. Heat can make such a structure stable, which harmonic phonons can't show.", "The sums over the modes don't count as values, since they need every mode to be real. With every imaginary mode, which is 3.4% of all, taken as a real one of the same size, the sums over the zone give a mean frequency of 309 cm⁻¹, a zero-point energy of 57.5 meV per atom, and at 298 K an entropy of 23.5 and a heat capacity of 20.2 J/(K·mol of atoms)."]}, "run_times": {"this_property": ["Our DFT code, r²SCAN single point (12 atoms, 200 k-points): 12 s on 4 vCPUs (AMD EPYC).", "Our DFT code, r²SCAN single point, 37 runs: from 7 s (12 atoms, 200 k-points) to 29 s (24 atoms, 100 k-points) on 16 vCPUs (AMD EPYC), summing to 9.8 min.", "Our DFT code, r²SCAN DFPT permittivity and Born charges with their ground state (12 atoms, 100 k-points, further k-points of its own for the field's response): 11 s on 16 vCPUs (AMD EPYC).", "phonopy, phonon spectrum and thermal properties from given force constants (12 atoms): 3 s on 4 vCPUs (AMD EPYC).", "phonopy, phonon density of states from given force constants (12 atoms): 2 s on 4 vCPUs (AMD EPYC).", "phonopy, phonon dispersion from given force constants (12 atoms): 2 s on 4 vCPUs (AMD EPYC).", "Together these used 2.7 vCPU-hours."]}}